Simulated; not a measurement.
{"formula": "AlAs", "crystal": "AlAs", "space_group": "F-43m", "property": "how much a point defect lowers the lattice thermal conductivity", "of": {"defect": "P on Al's site", "site": "4a (0, 0, 0)", "charge": 2, "unpaired_electrons": 0, "guest's_distance_from_that_site_in_r²SCAN_Å": 0.0, "masses_amu": {"P": 31.0, "Al": 27.0}, "1e20_per_cm3_as_percent_of_the_atoms": 0.23}, "series": ["Defects on Al's site in AlAs, at a charge of +2, as scatterers of heat", "P on Al's site in AlAs, at each charge, as a scatterer of heat", "P on Al's site in different crystals, at a charge of +2, as a scatterer of heat"], "method": {"programs": "VASP 6.6.1 for the forces, phono3py 4.13 for three-phonon scattering and the Boltzmann equation, FourPhonon 1.3 for four-phonon scattering, and our own scripts for the sum over the three lowest branches, isotope scattering (by Tamura's formula), relaxations, force constants and T-matrix", "steps": ["The defect's spin and starting structure were taken from a separate search of ours in VASP, among several structures. By that search's energies in r²SCAN, set against HSE06's band edges, this is its stable charge for Fermi levels from 0 to 0.76 eV above the valence-band top, in a gap of 2.09 eV.", "It was relaxed in r²SCAN in supercells of 64 and 216 sites, and from r²SCAN's structure in HSE06 and in PBEsol in 64, each at that method's own lattice constants, in a uniform background charge. Since one k-point can distort a defect in the small supercell, r²SCAN relaxed it there with 4 symmetric ones, and the force that one alone then leaves was taken out of the other two methods' relaxations. Its distances and stretching constants are given for the large supercell in r²SCAN, and for the small one in the other two.", "In each of those, force constants were calculated for the guest and its first neighbours, and for any far-moved or spin-bearing atoms and their neighbours, by moves of ±0.02 Å, with symmetry used for equivalent atoms. In r²SCAN's small supercell that was done for the nearest 17 atoms, out to about the second neighbours, and every method takes the outer ones' part from there. HSE06 and PBEsol take the change from the small supercell to the large one from r²SCAN. Further out, to about 11 Å, the change in the force constants comes from the defect's strain and the pure crystal's third-order constants.", "Each phonon's rate of scattering is the T-matrix's, which holds to all orders for one defect in an endless crystal (after Mingo and others, 2010). It's averaged over the defect's orientations, multiplied by the concentration, and added to the phonon's other rates. A rate that is given for a frequency is a weighted mean over the phonons within about 12% of it, each scaled to it as the fourth power (or within about 20% and as the square, for the pure crystal's). So near a sharp resonance it can be far from the rate at that very frequency. Mass and bonds interfere, so their separate parts don't add up to the whole. A resonance here is a frequency at which one scattering channel's phase shift rises through an odd multiple of π/2, where that channel scatters as strongly as it can. It may be sharp or very broad, and is counted only if the shift goes on by at least 0.1π before it falls back. The shifts are found with the crystal's spectrum smoothed over about 0.2% of its highest frequency, so a resonance that needs a sharper feature of that spectrum, such as a flat band's edge, isn't counted. In 200 tests on coarser grids of frequencies and wavevectors, 96% gave the same result within 3%. In the others the lowest resonance moved by up to 60%, or was found on only one grid.", "The pure crystal was relaxed in each method, at 0 K and with no thermal expansion. HSE06's was relaxed in r²SCAN with the hybrid's change in the forces and stress added, as found in a supercell of 64 atoms.", "Its harmonic force constants come from moving each atom by ±0.02 Å, in r²SCAN in a supercell of 216 atoms. HSE06's and PBEsol's are those, plus the method's own difference from r²SCAN in 64 atoms. Each supercell has one k-point, away from Γ, and a cutoff of 420 eV. The dipoles' long-range part has VASP's Born charges in PBEsol, and the electronic permittivity in r²SCAN from our DFT code. It's multiplied by 0.99 in HSE06 and 0.89 in PBEsol, as fitted to their distant force constants.", "Its third- and fourth-order constants were fitted to the forces in small, randomly shaken supercells, in r²SCAN and in PBEsol. HSE06 has no fit of its own. It takes r²SCAN's, with the third order multiplied by 1.01, the ratio of the two methods' cubic forces in one shaken supercell.", "The conductivity is the lattice's alone, with three-phonon, four-phonon and natural isotope scattering, and is a mean over directions unless one is named. Relaxation times were summed over a mesh of 29,791 wavevectors, except in the three lowest branches, which our own script summed over 6,000 distinct ones that crowd towards Γ. There the three- and four-phonon rates are interpolated, with the three-phonon ones near Γ calculated on meshes two and four times as fine. For longer waves than were calculated, both are taken to fall as the square of the frequency. What the full solution of the Boltzmann equation adds to the relaxation times' result was taken from a mesh of 9,261 wavevectors, and the tunnelling between branches was added."], "known_error": "This method missed our pass mark against measurements at 300 K. For 11 impurities that give few free carriers, r²SCAN's added thermal resistivity is typically off by a factor of 1.6, either way, where the mark was 1.5. The worst three are off by 2.5 to 3, and the conductivity itself typically by 22%. Of 21 pairs of their samples that differ clearly, 15 are in the right order. A twelfth impurity gave no result. It's much worse for dopants that give free carriers. For five in Si, 3C-SiC and GaN, the measured added resistivity is typically four times r²SCAN's, and can be far more, probably because the carriers' own scattering is left out. So these values aren't those of a crystal with that many free carriers. The change in the force constants is cut off beyond the nearest atoms, in every method alike. Against r²SCAN's own forces for a frozen sound wave, on ten dopants, that put the bonds' part of the scattering off by about 10% in the middle of the acoustic band, and by a typical factor of 1.5 (2.7 at worst) at the lowest frequencies tested, either way. Against published calculations of 12 defects, r²SCAN's added resistivity is within 40% for nine. For three shallow dopants it's about two to four times smaller than theirs, which we haven't explained."}, "results": {"r²SCAN": {"mean_conductivity_at_300_K_without_free_carriers_W_per_m_K": {"pure": 99.9, "1e17 per cm³": 99.8, "1e18 per cm³": 98.9, "1e19 per cm³": 90.8, "1e20 per cm³": 58.9, "1e21 per cm³": 25.7}, "defects_per_cm3_that_lower_it_by": {"a tenth": 1.1e+19, "half": 1.7e+20}, "with_1e20_defects_per_cm3": {"fall_at_300_K_percent": 41, "added_thermal_resistivity_at_300_K_m_K_per_kW": 7.0, "conductivity_at_300_K_with_part_of_the_scattering_W_per_m_K": {"the change of mass alone": 99.0, "the change of the bonds alone": 58.9}, "other_conductivities_W_per_m_K": {"at 200 K": {"pure": 173, "with_defects": 85.6}, "at 400 K": {"pure": 68.4, "with_defects": 45.3}, "at 600 K": {"pure": 39.9, "with_defects": 30.5}, "with boundaries that limit free paths to 20 nm, at 300 K": {"pure": 9.52, "with_defects": 7.77}, "with boundaries that limit free paths to 100 nm, at 300 K": {"pure": 27.6, "with_defects": 18.8}, "with boundaries that limit free paths to 1000 nm, at 300 K": {"pure": 68.7, "with_defects": 39.6}}, "below_which_half_of_the_heat_is_carried_by_relaxation_times_at_300_K": {"frequency_THz": {"pure": 2.5}, "free_path_nm": {"pure": 350}}, "mean_scattering_rates_of_phonons_at_300_K_per_ns": {"0.5 THz": {"by_the_defects": 0.0031, "by_their_mass_alone": 4.4e-05, "by_their_bonds_alone": 0.0031, "in_the_pure_crystal": 1.0}, "1 THz": {"by_the_defects": 0.079, "by_their_mass_alone": 0.0008, "by_their_bonds_alone": 0.078, "in_the_pure_crystal": 3.3}, "1.5 THz": {"by_the_defects": 0.55, "by_their_mass_alone": 0.005, "by_their_bonds_alone": 0.54, "in_the_pure_crystal": 4.8}, "2 THz": {"by_the_defects": 3.8, "by_their_mass_alone": 0.023, "by_their_bonds_alone": 3.8, "in_the_pure_crystal": 7.1}, "3 THz": {"by_the_defects": 44, "by_their_mass_alone": 0.24, "by_their_bonds_alone": 44, "in_the_pure_crystal": 18}, "4 THz": {"by_the_defects": 26, "by_their_mass_alone": 0.21, "by_their_bonds_alone": 27, "in_the_pure_crystal": 54}}}, "lowest_resonance": "none up to 4.5 THz, below which over 90% of the pure crystal's heat is carried", "the_guest's_neighbours": [{"to": "4 As", "distance_Å": 2.38, "stretching_constant_eV_per_Å2": 4.6}], "Al's_neighbours_in_the_pure_crystal": [{"to": "4 As", "distance_Å": 2.46, "stretching_constant_eV_per_Å2": 5.8}], "principal_stiffnesses_against_moving_that_atom_alone_eV_per_Å2": {"P": [11.3, 11.3, 11.3], "Al in the pure crystal": [10.1, 10.1, 10.1]}}, "HSE06": {"mean_conductivity_at_300_K_without_free_carriers_W_per_m_K": {"pure": 99.6, "1e17 per cm³": 99.5, "1e18 per cm³": 98.5, "1e19 per cm³": 90.7, "1e20 per cm³": 59.3, "1e21 per cm³": 26.0}, "defects_per_cm3_that_lower_it_by": {"a tenth": 1.1e+19, "half": 1.7e+20}, "with_1e20_defects_per_cm3": {"fall_at_300_K_percent": 40, "added_thermal_resistivity_at_300_K_m_K_per_kW": 6.8, "conductivity_at_300_K_with_part_of_the_scattering_W_per_m_K": {"the change of mass alone": 98.7, "the change of the bonds alone": 59.1}, "other_conductivities_W_per_m_K": {"at 200 K": {"pure": 173, "with_defects": 86.6}, "at 400 K": {"pure": 68.3, "with_defects": 45.6}, "at 600 K": {"pure": 40.2, "with_defects": 30.8}, "with boundaries that limit free paths to 20 nm, at 300 K": {"pure": 9.58, "with_defects": 7.76}, "with boundaries that limit free paths to 100 nm, at 300 K": {"pure": 27.6, "with_defects": 18.7}, "with boundaries that limit free paths to 1000 nm, at 300 K": {"pure": 68.2, "with_defects": 39.5}}, "below_which_half_of_the_heat_is_carried_by_relaxation_times_at_300_K": {"frequency_THz": {"pure": 2.5}, "free_path_nm": {"pure": 360}}, "mean_scattering_rates_of_phonons_at_300_K_per_ns": {"0.5 THz": {"by_the_defects": 0.003, "by_their_mass_alone": 4.5e-05, "by_their_bonds_alone": 0.0029, "in_the_pure_crystal": 1.1}, "1 THz": {"by_the_defects": 0.074, "by_their_mass_alone": 0.00081, "by_their_bonds_alone": 0.074, "in_the_pure_crystal": 3.3}, "1.5 THz": {"by_the_defects": 0.53, "by_their_mass_alone": 0.0051, "by_their_bonds_alone": 0.53, "in_the_pure_crystal": 4.5}, "2 THz": {"by_the_defects": 3.9, "by_their_mass_alone": 0.024, "by_their_bonds_alone": 4.0, "in_the_pure_crystal": 7.2}, "3 THz": {"by_the_defects": 47, "by_their_mass_alone": 0.25, "by_their_bonds_alone": 48, "in_the_pure_crystal": 19}, "4 THz": {"by_the_defects": 29, "by_their_mass_alone": 0.22, "by_their_bonds_alone": 30, "in_the_pure_crystal": 46}}}, "lowest_resonance": "none up to 4.5 THz, below which over 90% of the pure crystal's heat is carried", "the_guest's_neighbours": [{"to": "4 As", "distance_Å": 2.38, "stretching_constant_eV_per_Å2": 5.5}], "Al's_neighbours_in_the_pure_crystal": [{"to": "4 As", "distance_Å": 2.46, "stretching_constant_eV_per_Å2": 5.9}], "principal_stiffnesses_against_moving_that_atom_alone_eV_per_Å2": {"P": [12.5, 12.5, 12.5], "Al in the pure crystal": [10.2, 10.2, 10.2]}}, "PBEsol": {"mean_conductivity_at_300_K_without_free_carriers_W_per_m_K": {"pure": 70.6, "1e17 per cm³": 70.6, "1e18 per cm³": 70.1, "1e19 per cm³": 66.1, "1e20 per cm³": 46.6, "1e21 per cm³": 21.4}, "defects_per_cm3_that_lower_it_by": {"a tenth": 1.7e+19, "half": 2.5e+20}, "with_1e20_defects_per_cm3": {"fall_at_300_K_percent": 34, "added_thermal_resistivity_at_300_K_m_K_per_kW": 7.3, "conductivity_at_300_K_with_part_of_the_scattering_W_per_m_K": {"the change of mass alone": 70.3, "the change of the bonds alone": 46.5}, "other_conductivities_W_per_m_K": {"at 200 K": {"pure": 122, "with_defects": 69.1}, "at 400 K": {"pure": 48.3, "with_defects": 35.1}, "at 600 K": {"pure": 28.2, "with_defects": 23.0}, "with boundaries that limit free paths to 20 nm, at 300 K": {"pure": 8.2, "with_defects": 6.59}, "with boundaries that limit free paths to 100 nm, at 300 K": {"pure": 21.5, "with_defects": 14.8}, "with boundaries that limit free paths to 1000 nm, at 300 K": {"pure": 47.8, "with_defects": 30.2}}, "below_which_half_of_the_heat_is_carried_by_relaxation_times_at_300_K": {"frequency_THz": {"pure": 2.1}, "free_path_nm": {"pure": 310}}, "mean_scattering_rates_of_phonons_at_300_K_per_ns": {"0.5 THz": {"by_the_defects": 0.004, "by_their_mass_alone": 5.7e-05, "by_their_bonds_alone": 0.0039, "in_the_pure_crystal": 1.4}, "1 THz": {"by_the_defects": 0.12, "by_their_mass_alone": 0.0011, "by_their_bonds_alone": 0.12, "in_the_pure_crystal": 3.4}, "1.5 THz": {"by_the_defects": 1.0, "by_their_mass_alone": 0.0073, "by_their_bonds_alone": 1.0, "in_the_pure_crystal": 5.1}, "2 THz": {"by_the_defects": 14, "by_their_mass_alone": 0.046, "by_their_bonds_alone": 14, "in_the_pure_crystal": 14}, "3 THz": {"by_the_defects": 56, "by_their_mass_alone": 0.27, "by_their_bonds_alone": 58, "in_the_pure_crystal": 35}, "4 THz": {"by_the_defects": 50, "by_their_mass_alone": 0.23, "by_their_bonds_alone": 52, "in_the_pure_crystal": 43}}}, "lowest_resonance": "none up to 4.4 THz, below which over 90% of the pure crystal's heat is carried", "the_guest's_neighbours": [{"to": "4 As", "distance_Å": 2.39, "stretching_constant_eV_per_Å2": 4.9}], "Al's_neighbours_in_the_pure_crystal": [{"to": "4 As", "distance_Å": 2.46, "stretching_constant_eV_per_Å2": 5.8}], "principal_stiffnesses_against_moving_that_atom_alone_eV_per_Å2": {"P": [11.0, 11.0, 11.0], "Al in the pure crystal": [9.6, 9.6, 9.6]}}}, "agreement": "At 300 K, 1e20 of these defects per cm³ lower the mean conductivity by 41% in r²SCAN, 40% in HSE06 and 34% in PBEsol. So the methods agree closely on the added resistivity, whose largest value is 1.07 times the smallest. Beside that of the Al that it replaces, the guest's mean stiffness is 13% higher in r²SCAN, 23% higher in HSE06 and 15% higher in PBEsol. In every method the change of the bonds alone scatters more than that of mass. None of them has a resonance in the range that was searched.", "structure": {"host": {"cell_in_Å": {"r²SCAN": {"a": 5.677}, "HSE06": {"a": 5.676}, "PBEsol": {"a": 5.682}}, "sites_in_r²SCAN": [["Al", "4a", 0.0, 0.0, 0.0], ["As", "4c", 0.25, 0.25, 0.25]], "starting_structure": "a measured one from the Crystallography Open Database"}, "the_guest's_place_in_r²SCAN_as_fractions_of_the_cell": [0.0, 0.0, 0.0], "nearby_atoms_in_r²SCAN_in_Å_from_the_guest_with_x_along_a_and_y_in_the_plane_of_a_and_b": [["P", 0.0, 0.0, 0.0], ["As", 1.38, 1.38, 1.37], ["As", -1.37, 1.38, -1.38], ["As", 1.38, -1.37, -1.38], ["As", -1.38, -1.38, 1.38], ["Al", -2.85, -2.85, -0.06], ["Al", -2.85, -0.06, -2.85], ["Al", 2.85, -0.06, 2.85], ["Al", 0.06, -2.85, 2.85], ["Al", 2.85, -2.85, 0.06], ["Al", -0.06, -2.85, -2.85], ["Al", -2.85, 2.85, 0.06], ["Al", -2.85, 0.06, 2.85], ["Al", -0.06, 2.85, 2.85], ["Al", 2.85, 2.85, -0.07], ["Al", 0.07, 2.85, -2.85], ["Al", 2.85, 0.07, -2.85]]}, "notes": {"on all the methods": ["These values are for this defect alone, spread at random, with no clusters or precipitates. The higher concentrations may be far more than the crystal can dissolve.", "A charged defect comes with free carriers or with other defects that balance its charge, and their own scattering is left out, as is any heat that carriers conduct. For a shallow dopant, the free carriers can scatter more than the dopant does.", "The charge's pull on the ions is included only within the supercell. In 16 tests in r²SCAN, carrying it on to 11 Å by Coulomb's law typically raised the added resistivity by about 10% (from −4 to +21%), so it's probably a little low here, unless other charges screen that pull. The rates at the lowest frequencies typically rose by half, and at most nearly threefold, while some others fell. In 56 more tests it moved the lowest resonance by over 10% in about a tenth, and at most by a factor of two.", "Spin–orbit coupling is left out.", "In r²SCAN, the added resistivity at 1e20 per cm³ changes by 0.7% without the finest mesh of wavevectors, by relaxation times, and by 4.3% if the second neighbours' own force constants come from the strain alone.", "The pure crystal's own force constants and scattering rates were calculated once beforehand, in 100 core-hours, which the runs below leave out.", "VASP prints its BRMIX warning once in a charged cell's first, rough run, since that starts from neutral atoms' density. That one is harmless."]}, "run_times": ["r²SCAN relaxation in VASP, 2 runs (64 to 216 atoms): 365 to 790 s each on 32 vCPUs (AMD EPYC, Intel Xeon).", "r²SCAN relaxation in VASP (64 atoms): 51 s on 16 vCPUs (AMD EPYC).", "r²SCAN force constants in VASP (64 atoms): 496 s on 16 vCPUs (AMD EPYC).", "the change in the force constants, and the supercell's stability, 4 runs: 1 to 2 s each on 4 vCPUs (Intel Xeon).", "r²SCAN force constants in VASP, 2 runs (216 atoms): 1,219 to 1,250 s each on 32 vCPUs (AMD EPYC).", "the T-matrix, and the Boltzmann equation in phono3py, 3 runs: 272 to 304 s each on 16 vCPUs (AMD EPYC, Intel Xeon).", "the scattering's phase shifts, for any resonances, 3 runs: 84 to 96 s each on 16 vCPUs (AMD EPYC, Intel Xeon).", "HSE06 relaxation in VASP (64 atoms): 367 s on 16 vCPUs (AMD EPYC).", "HSE06 force constants in VASP (64 atoms): 1,192 s on 16 vCPUs (Intel Xeon).", "PBEsol relaxation in VASP (64 atoms): 50 s on 16 vCPUs (Intel Xeon).", "PBEsol force constants in VASP (64 atoms): 139 s on 16 vCPUs (AMD EPYC)."]}